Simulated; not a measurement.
{"formula": "Bi3TeSe2", "space_group": "P-3m1", "property": "pair of antisites", "of": {"defect": "Bi and Te on each other's sites", "charge": 0}, "method": {"name": "r²SCAN+rVV10 supercell, relaxed in a fixed cell", "program": "dft", "known_error": "It wasn't checked against measurement; in our tests larger cells changed it by up to 0.52 eV, and may change it by more where the two atoms aren't neighbours or leave their sites."}, "notes": ["Two nearby atoms of unlike elements, from among Bi and Te, were exchanged in a supercell of 84 atoms that repeats every 11.4 Å, and all atoms were relaxed in the fixed cell.", "An element's sites are numbered in the order in which the structure lists them.", "The values leave out spin–orbit coupling.", "The remaining notes are on the crystal's structure and ground state.", "The ground state's two gaps alone don't show whether spin–orbit coupling has inverted the bands."], "caution": "The crystal's structure or ground state is in some doubt; see the notes after the results.", "structure": {"cell": {"a": 4.292, "c": 23.739}, "sites": [["Bi", "2c", 0, 0, 0.1176], ["Bi", "2d", "1/3", "2/3", 0.2934], ["Bi", "2d", "1/3", "2/3", 0.536], ["Te", "2d", "1/3", "2/3", 0.7939], ["Se", "2c", 0, 0, 0.3565], ["Se", "2d", "1/3", "2/3", 0.056]], "relaxed_in": "r²SCAN+rVV10", "starting_structure": "a calculated one from the Open Quantum Materials Database"}, "values": {"energy_to_exchange_two_nearby_atoms_eV": 0.32}, "ground_state": {"method": "r²SCAN+rVV10", "program": "dft", "energy_above_hull_meV_per_atom": 34, "magnetic_order": "none"}, "notes_on_the_results": {"notes": ["The cheapest pair is Bi3–Te (6.12 Å), whose exchange takes 0.32 eV.", "The mean distance to the atoms that were nearest to each site goes from 3.01 to 2.96 Å with Te on Bi3's site (3 Bi) and from 3.24 to 3.19 Å with Bi on Te's site (6 Bi).", "A learned potential (PET-OMat) gave DFT its first guess, and found no other low minimum by pushing the atoms around this pair, leaving aside any in which it goes back. Further pairs were relaxed only with that potential, which puts Bi2–Te (3.23 Å) and Bi1–Te (3.25 Å) higher, though it can misrank them.", "The remaining notes are on the crystal's structure and ground state.", "Another structure of this formula, one from OQMD in space group P-3m1 too but with its atoms arranged differently, lies 31 meV per atom below the crystal.", "The ground state's bands, in r²SCAN+rVV10, touch or overlap only slightly, and that functional can close a real gap."]}, "run_times": {"this_property": ["The learned potential PET-OMat, relaxations of a supercell with an antisite pair (84 atoms, 3 defect positions): 28 s on 16 vCPUs (AMD EPYC).", "r²SCAN+rVV10 relaxation in a fixed cell, 2 runs (84 atoms, 12 k-points): 1.9 min (5 steps) and 5.8 min (6 steps) on 16 vCPUs.", "r²SCAN+rVV10 single point, 2 runs: 47 s (12 atoms, 420 k-points) and 12 min (84 atoms, 60 k-points) on 16 vCPUs (Intel Xeon).", "r²SCAN+rVV10 single point (12 atoms, 84 k-points): 31 s on 4 vCPUs (Intel Xeon).", "Together these used 5.6 vCPU-hours.", "Its runs, timed or not, include those on the perfect crystal."]}}